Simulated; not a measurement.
{"formula": "Y5Ir4In", "space_group": "P4/mmm", "property": "relaxed structure and formation energy", "method": {"name": "r²SCAN", "program": "our DFT code", "known_error": "On alloys and other crystals with few anions or none in our tests, it missed measured formation enthalpies by 0.05 eV per atom and volumes by 1.5% on average. Its competing phases and elements may have used any of our builds. Put on one zero, their energies agreed within 0.13 meV per atom in nine of ten, but about one magnetic run in fifty ended in another state."}, "notes": ["A learned potential took the relaxation's first steps, and DFT finished it. No distortion of lower symmetry was looked for, except any that an order of spins or orbitals brings, so the crystal may be unstable against one.", "The values with spin–orbit coupling rest on a further run, with no atom moved. All the others leave it out. In our tests on six compounds, our DFT code and VASP differed by 0.01 eV per atom on average in the coupling's effect on the formation energy.", "The hull is built from a list of measured and predicted phases of these elements, in the same method. Most of those were relaxed by a learned potential and then loosely by DFT, which in a few left the potential's cell as it was.", "In our tests the cohesive energies of 22 transition metals missed by 0.4 eV per atom on average, and a compound carries its elements' errors in proportion.", "The states at the Fermi level are averaged over about 0.1 eV.", "A label such as Y1 counts that element's sites, in the structure's order.", "The formation energy is relative to hcp Y (ferromagnetic in r²SCAN, unlike the real metal; the moments lower that metal by about 40 meV per Y atom), fcc Ir and tetragonal In.", "Our list of phases has no other structure of this formula, so none was compared."], "values": {"formation_energy_eV_per_atom": -0.827, "energy_above_hull_meV_per_atom": 23, "cohesive_energy_eV_per_atom": 5.98, "band_gap_eV": 0.0, "states_at_fermi_level_per_eV_per_atom": 0.36, "unenhanced_sommerfeld_coefficient_mJ_per_K2_per_mol_of_atoms": 0.85, "density_g_per_cm3": 10.32, "volume_Å3_per_atom": 21.37, "magnetic_order": "none", "formation_energy_with_spin_orbit_eV_per_atom": -0.807, "band_gap_with_spin_orbit_eV": 0.0, "states_at_fermi_level_with_spin_orbit_per_eV_per_atom": 0.36, "dimensions_of_bonding": 3, "is_polar": false, "nearest_neighbours_Å": {"Y–Ir": 2.92, "In–In": 3.36}, "neighbours": {"Y1": "8 Ir at 2.96 Å and 6 Y (4 at 3.36 and 2 at 3.52 Å)", "Y2": "8 Ir (4 at 2.95 and 4 at 2.99 Å) and 6 Y (4 at 3.36, 1 at 3.51 and 1 at 3.52 Å)", "Y3": "4 Ir at 2.92 Å, 5 Y (4 at 3.36 and 1 at 3.51 Å) and 4 In at 3.41 Å", "Ir1": "8 Y (4 at 2.95 and 4 at 2.96 Å) and 4 Ir at 3.36 Å", "Ir2": "8 Y (4 at 2.92 and 4 at 2.99 Å) and 4 Ir at 3.36 Å", "In": "4 In at 3.36 Å and 8 Y at 3.41 Å [cuboctahedron]"}, "lowest_mixture_of_other_formulas": [{"formula": "Y4Ir3", "space_group": "R-3m", "share_of_atoms": 0.56, "formation_energy_eV_per_atom": -0.859, "structure_is_from": "Alexandria"}, {"formula": "Y2Ir2In", "space_group": "Immm", "share_of_atoms": 0.371, "formation_energy_eV_per_atom": -0.849, "structure_is_from": "OQMD"}, {"formula": "Y11Ir4In9", "space_group": "Cmmm", "share_of_atoms": 0.069, "formation_energy_eV_per_atom": -0.774, "structure_is_from": "Alexandria"}], "energy_above_that_mixture_meV_per_atom": 23}, "structure": {"cell": {"a": 3.358, "c": 18.944}, "sites": [["Y", "1a", 0, 0, 0], ["Y", "2g", 0, 0, 0.1856], ["Y", "2g", 0, 0, 0.371], ["Ir", "2h", 0.5, 0.5, 0.0932], ["Ir", "2h", 0.5, 0.5, 0.2812], ["In", "1d", 0.5, 0.5, 0.5]], "relaxed_in": "r²SCAN", "before_relaxation": {"source": "a calculated one from the Alexandria database", "space_group": "P4/mmm", "cell": {"a": 3.506, "c": 17.534}, "sites": [["Y", "1a", 0, 0, 0], ["Y", "2g", 0, 0, 0.1902], ["Y", "2g", 0, 0, 0.3789], ["Ir", "2h", 0.5, 0.5, 0.0956], ["Ir", "2h", 0.5, 0.5, 0.2885], ["In", "1d", 0.5, 0.5, 0.5]]}}, "notes_on_the_results": {"notes": ["Weak moments appear on a coarse mesh of k-points, but not on the finest."]}, "run_times": {"relaxation_and_ground_state": ["The learned potential PET-MAD, first guess at the structure, which DFT may not use (10 atoms): 11 s on 4 vCPUs (Intel Xeon).", "Our DFT code, r²SCAN single point, 10 runs: from 11 s (10 atoms, 50 k-points, spin-polarised) to 92 s (20 atoms, 72 k-points, spin-polarised, light settings) on 4 vCPUs (Intel Xeon), summing to 6.9 min.", "Our DFT code, r²SCAN single point, 11 runs (spin-polarised): from 8 s (20 atoms, 81 k-points, light settings) to 34 s (20 atoms, 128 k-points, light settings) on 16 vCPUs, summing to 4.0 min.", "Our DFT code, r²SCAN relaxation, 8 runs (spin-polarised): from 21 s (10 atoms, 196 k-points, 8 steps) to 2.1 min (20 atoms, 242 k-points, 8 steps) on 16 vCPUs, summing to 11 min.", "Our DFT code, r²SCAN single point with band energies (10 atoms, 288 k-points, bands at 126 k-points): 19 s on 16 vCPUs (Intel Xeon).", "Our DFT code, r²SCAN single point with density of states (10 atoms, 98 k-points, 784-point k-mesh for the density of states): 34 s on 4 vCPUs (Intel Xeon).", "Our DFT code, r²SCAN+SOC single point with density of states (10 atoms, 98 k-points, 784-point k-mesh for the density of states): 22 s on 16 vCPUs (Intel Xeon).", "Together these used 4.6 vCPU-hours."]}}